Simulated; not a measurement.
{"formula": "Sc4SiSeS2", "space_group": "P2/m", "property": "plasma frequency and Fermi velocity", "method": {"name": "r²SCAN", "program": "The DFT code and BoltzTraP2 26.3.1", "known_error": "In our tests on 28 metals, its plasma frequencies missed the measured ones by 13% in the median and were mostly too high, most of all in the magnets Fe and FeSn, at 1.7 and 2.6 times the measured."}, "notes": ["BoltzTraP2 interpolated the bands from 2755 irreducible k-points. The sums over the Fermi surface are at 300 K, without spin–orbit coupling. The plasma frequency is Drude's, unscreened. All electrons are taken to have one mean free path λ, which isn't calculated. Correlations that make electrons heavier are left out."], "structure": {"cell": {"a": 6.535, "b": 3.761, "c": 6.593, "beta": 109.24}, "sites": [["Sc", "2m", 0.2584, 0, 0.7672], ["Sc", "2n", 0.2501, 0.5, 0.2414], ["Si", "1a", 0, 0, 0], ["Se", "1f", 0, 0.5, 0.5], ["S", "1e", 0.5, 0.5, 0], ["S", "1g", 0.5, 0, 0.5]], "relaxed_in": "r²SCAN", "starting_structure": "a calculated one from the Alexandria database"}, "values": {"plasma_frequency_eV": 4.1, "rms_fermi_velocity_1e5_m_per_s": 5.82, "resistivity_times_mean_free_path_1e-16_ohm_m2": 17.9, "lowest_plasma_frequency_eV": 3.57, "highest_plasma_frequency_eV": 4.6, "resistivity_times_mean_free_path_along_best_axis_1e-16_ohm_m2": 15.2, "resistivity_times_mean_free_path_along_worst_axis_1e-16_ohm_m2": 22.7}, "ground_state": {"method": "r²SCAN", "program": "dft", "energy_above_hull_meV_per_atom": 24, "magnetic_order": "none"}, "notes_on_the_results": {"notes": ["The plasma frequency is 4.60 eV at 10° from a, 4.07 along b and 3.57 at 10° from the normal to the ab plane, with a root mean square of 4.10. On their own k-mesh, these sums have 0.36 states per eV and atom at the Fermi level.", "The resistivity times λ is 15.2 × 10⁻¹⁶ Ω m² at 8° from a, 17.3 along b and 22.7 at 8° from the normal to the ab plane, with a harmonic mean of 17.9."]}, "run_times": {"this_property": ["r²SCAN single point with band energies, 8 runs (8 atoms, 300 k-points): from 8 s (bands at 134 k-points) to 23 s (bands at 1,377 k-points) on 16 vCPUs (AMD EPYC), summing to 1.8 min.", "BoltzTraP2, band interpolation and Boltzmann transport, 4 runs (8 atoms, 4 bands): from 4 s (134 irreducible k-points) to 43 s (2,755 irreducible k-points) on 4 vCPUs (AMD EPYC), summing to 57 s.", "Together these used 33 vCPU-minutes."]}}